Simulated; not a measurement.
{"formula": "K2Y2US6", "space_group": "C2/m", "property": "magnetic ordering temperature, exchange couplings and magnons", "method": {"name": "r²SCAN+rVV10 fit to collinear orders' energies, with a classical Monte Carlo", "program": "The DFT code and UppASD 6.0.2", "known_error": "Our tests had too few crystals with such spins to give its error."}, "notes": ["These values belong to the calculated collinear order, which may well not be the real one, and another order would have others.", "The couplings are from the energies of collinear orders, with the relaxed crystal held. 10 runs were made, in cells of up to 22 atoms. The k-meshes have 30 to 45 points. The order's distortion, which is averaged out of the structure, is left out of these runs too. It lowers the calculated order, so the model can understate that order's stability and its ordering temperature.", "The Curie–Weiss temperature is much rougher than an ordering temperature, and can have the wrong sign where couplings compete.", "With the same couplings, quantum spins S would have mean-field and Curie–Weiss temperatures (S + 1)/S times as large as these classical ones.", "The remaining notes are on the crystal's structure and ground state.", "A partly filled 5f shell has several states in r²SCAN, and a calculation can end in one that is up to 0.1 eV per atom above the lowest, with another gap and another ranking of the magnetic orders.", "The ground state's moments on uranium are the spins alone, without the orbital moments that spin–orbit coupling brings. The real moments on uranium, and their order, may be quite different, or they may vanish.", "r²SCAN puts the filled 5f levels of uranium too high and the empty ones too low, so the real gap may be much wider than r²SCAN's.", "With spin–orbit coupling a gap in r²SCAN+rVV10 is usually too narrow, so it needn't be nearer the real one than the gap without.", "r²SCAN+rVV10 can choose the wrong magnetic order, or give one to a crystal that really has none."], "caution": "Some of these results are doubtful; see the notes after them.", "structure": {"cell": {"a": 6.938, "b": 12.041, "c": 7.728, "beta": 107.61}, "sites": [["K", "4g", 0, 0.1683, 0], ["Y", "4h", 0, 0.3336, 0.5], ["U", "2c", 0, 0, 0.5], ["S", "4i", 0.2612, 0, 0.3013], ["S", "8j", 0.2308, 0.1663, 0.699]], "relaxed_in": "r²SCAN+rVV10", "starting_structure": "a calculated one from the Alexandria database"}, "values": {"neel_temperature_K": null}, "ground_state": {"method": "r²SCAN+rVV10", "program": "dft", "energy_above_hull_meV_per_atom": 20, "magnetic_order": "antiferromagnetic", "kind_of_order_is_decided_in_this_method": false}, "notes_on_the_results": {"notes": ["Because of the f moments of U, none of the figures below is given as a value.", "They are fitted to E = −Σ J e·e over pairs of unit vectors, so a positive J favours parallel spins. There are 4 couplings, out to 8.7 Å, which take in those of longer bonds. Of the couplings, 2 are too small to tell from none, and taken as none. The fit misses the energies by 0.01 meV per spin, where those energies span 0.51 meV per spin. The spins are U 2.0 μB, by the orders' net moments. Spin–orbit coupling is left out, and the functional describes the f moments of U badly, so what follows may be far from the truth. One of the orders lies 0.49 meV per spin below the calculated order.", "The chief couplings in meV, each with the first atom's number of such neighbours and how their spins lie: U–U +0.24 (2 at 6.94 Å, opposed), +0.01 (2 at 7.73 Å, parallel).", "All of one atom's couplings add up to: U −0.46 meV. In such a sum each counts as positive where it favours this order. In the model, parallel spins lie 0.48 meV per spin below this order, with the structure held.", "Cooled in UppASD, the model ends in a spiral or canted state, 0.48 meV per spin below this order. In that state the U–U pairs at 6.94 Å that are opposed in this order have a mean cosine of +1.00.", "In a classical Monte Carlo (UppASD) the cooled state orders at 0.38 K, against 1.9 K in mean field. That state isn't the collinear order that was calculated. In one direction its order has next to no stiffness, since its layers or chains are hardly coupled or since couplings cancel, and a lone layer or chain of such spins never quite orders. So the Monte Carlo's figure is only an estimate: the temperature at which the order spreads across the finite sample that was simulated, or across one of its layers. Whether and where the real crystal orders would depend on its anisotropy and on quantum fluctuations, which are left out. The Curie–Weiss temperature is +1.9 K for these classical spins.", "The remaining notes are on the crystal's structure and ground state.", "The magnetic order is undecided, since the lowest states are too close to rank with confidence.", "The gap depends on the order: in r²SCAN+rVV10 and on the same k-points, another state, with a net moment of 2.0 μB per formula unit, has a gap that is 0.12 eV narrower.", "In its magnetic order, a distortion strains the crystal by up to 0.3%, which is averaged out in the structure that is given."]}, "run_times": {"this_property": ["r²SCAN+rVV10 single point, 10 runs (22 atoms, spin-polarised): from 22 s (36 k-points) to 49 s (45 k-points) on 16 vCPUs, summing to 5.5 min.", "UppASD, classical Heisenberg Monte Carlo temperature scan with the model's ground state (2 spins and 4 couplings per cell, supercells of some thousands of spins): 1.7 min on 16 vCPUs (AMD EPYC).", "Together these used 1.9 vCPU-hours."]}}